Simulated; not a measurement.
{"material": "amorphous SiO₂/largely crystalline HfO₂ with an oxide layer of Sm, at 10.9×10¹⁴ cations/cm²", "family": "thinner and thicker dipole layers between amorphous silica and largely crystalline hafnia", "design": {"dopant": "Sm", "codopant": null, "share": 50, "cations": 12}, "added_cations_1e14_per_cm2": {"Sm": 10.88}, "method": "Learned potentials made this structure. NEP89 quenched the two films, and PET-MAD relaxed them, and then, with every mass set to 25 u, melted the middle of the stack at 5000 K, held it at 3200 K for 4.5 ps, cooled it to 1400 K in 9 ps and then to 100 K, and relaxed it. r²SCAN in our DFT code at 500 eV (PAW, Γ point, dipole correction) then relaxed it for up to 12 steps, towards 0.12 eV/Å. Atoms tagged 0 stayed where the potentials put them, and those tagged 2 moved as one body. The undoped stacks' and crystalline oxides' values were calculated beforehand in our DFT code, with the same PAW files. A threshold shift is the vacuum step of a blank, which is the same stack with a layer of HfO₂, less this stack's. The learned potential is poor for open 4f shells, so it melted Y in place of Sm, and only the DFT relaxation tells the two apart. There Sm is trivalent, with its 4f electrons held in the core, so their levels are left out of the gap. The blank's layer has as many cations as this one. What HSE06 adds to the blank is taken from a blank with eight. No cell was tested for whether bonds still join the silica to the hafnia.", "check_against_measurements": "At this dose the method failed its check. With La, Al and Y, mean shifts from the blank were 0.37 V off, where predicting no shift gives 0.29, though the three came out in the measured order. From the stack with no layer, which wasn't the check's zero, they were 0.20 V off. The measured values were interpolated or scaled from other doses, and the other elements and quantities are unchecked at this one. No measured shift was compared for Sm.", "limits": "There is no silicon channel, gate metal or fixed charge, and the layer was put at the interface by hand. The potentials have no explicit long-range electrostatics. PET-MAD's energies favour large dipoles more than r²SCAN's do, so it probably exaggerates differences between layers. The slab's free faces can set its gap. The melt's height is fixed by an assumed volume for each oxide, which the added thickness mostly repeats.", "note": "This is one small glass. Its step scatters from glass to glass by 0.6 to 1.2 V, depending on the layer, so only the mean of many is a prediction. A state's shares are as our DFT code divides it among the atoms, and another division would give other shares.", "caution": "Some of these results are doubtful; see the notes after them.", "zero_of_the_shifts": "The blank only adds HfO₂ to HfO₂, which should shift nothing, yet its vacuum step lies 0.41 ± 0.05 V from that of the stack with no layer, for an unknown cause. So the zero of these shifts is unsure by about that much, and those from the blank were mostly more negative than the measured ones.", "threshold_shift_of_all_cells_V": {"mean": -0.687, "standard_error": 0.083, "cells": 125, "mean_from_the_stack_with_no_layer": -0.275}, "r2SCAN": {"vacuum_step_hafnia_less_silica_eV": -0.936, "slab_gap_eV": 3.505, "highest_filled_state_shares": {"Si": 0.04, "O": 0.95, "Hf": 0.0, "Sm": 0.01}, "lowest_empty_state_shares": {"Si": 0.01, "O": 0.57, "Hf": 0.11, "Sm": 0.3}, "threshold_shift_V": -0.648, "largest_force_left_eV_per_angstrom": 0.243, "dopants": {"Sm": {"effective_coordination_number": 5.16, "oxygen_bond_angstrom": 2.304, "share_of_its_oxygens_on_Si": 0.46, "share_of_its_oxygens_on_Hf": 0.46}}, "Si_O_Si_bridges": 40, "oxygens_on_one_Si": 16, "O_O_bonds": 0}, "structure_from_the_learned_potentials": {"cell_angstrom": [10.5, 10.5, 31.0], "elements": "Si Si O O O O O Si O O Si O O O Si O O O Si O O Si Si O O O O Si O O O O Si O Si O Si O Si O O O O O Si O Si Si Si O O Si Si O O O O O O Si O O O O O Si O Si Si O Si O O O O Hf O Hf Hf Hf O O O O O O Hf Hf Hf O O O Hf Hf Hf O O O O O Hf O O O O Hf Hf O O Hf O Hf O O O Hf Hf O O O Hf Hf O O Hf O Hf Hf O Hf O Hf O O O O O O O O O O O O Sm Sm O Sm O O Sm O Sm Sm Sm O O Sm O O O O Sm O O O Sm O Sm O O O O Sm", "tags": "000111010100000011001001000110110001111011011111100000000101101100010110222122122112112112122112112122221111222212121212121111222122111111112222111111111111111111111111111111", "positions_angstrom": [[7.484, 8.54, 6.366], [7.099, 0.85, 6.355], [1.597, 6.34, 6.024], [5.562, 0.234, 12.237], [5.666, 4.786, 12.402], [8.576, 10.226, 11.835], [4.735, 9.194, 9.033], [1.499, 9.107, 11.536], [6.748, 2.186, 5.489], [9.718, 2.608, 11.514], [2.865, 2.581, 6.492], [6.34, 3.605, 7.599], [8.898, 7.745, 6.413], [1.711, 3.65, 6.055], [1.023, 4.974, 6.666], [5.766, 0.5, 7.255], [6.394, 4.553, 15.429], [6.069, 1.948, 14.654], [5.43, 6.338, 6.13], [4.28, 2.982, 5.851], [6.107, 2.506, 11.212], [6.027, 9.98, 8.505], [9.657, 0.68, 8.185], [9.835, 4.504, 9.715], [5.428, 6.012, 7.745], [2.886, 7.628, 7.981], [1.308, 4.886, 8.268], [5.523, 4.036, 11.015], [0.919, 5.927, 10.967], [9.919, 5.189, 6.474], [6.406, 0.42, 9.75], [0.665, 8.89, 15.318], [6.574, 5.019, 8.382], [10.076, 2.051, 8.98], [5.82, 3.424, 6.058], [1.589, 2.873, 10.38], [5.393, 1.034, 10.89], [3.872, 3.682, 15.195], [0.344, 5.542, 12.525], [6.456, 7.503, 5.7], [3.856, 1.346, 10.341], [0.041, 8.426, 11.217], [7.07, 8.876, 7.915], [2.079, 8.916, 13.035], [5.424, 3.226, 15.43], [6.474, 4.826, 9.954], [1.578, 8.014, 14.316], [7.21, 8.473, 14.966], [9.78, 9.866, 10.926], [3.097, 2.569, 8.091], [2.08, 8.963, 5.895], [1.762, 10.338, 6.725], [2.645, 7.499, 6.376], [8.332, 1.097, 7.375], [2.472, 10.2, 8.169], [7.482, 9.965, 5.555], [10.321, 6.966, 8.425], [2.582, 8.767, 10.41], [4.007, 6.961, 5.687], [0.399, 5.702, 9.407], [2.458, 2.674, 18.157], [2.395, 1.121, 5.971], [9.531, 10.052, 9.338], [4.036, 3.901, 10.306], [0.201, 0.15, 7.055], [9.241, 6.435, 7.303], [7.943, 5.784, 7.995], [10.412, 3.05, 10.141], [3.154, 8.936, 8.903], [0.798, 0.139, 11.428], [3.109, 2.686, 9.721], [5.884, 4.93, 5.402], [5.7, 4.252, 23.581], [5.703, 7.752, 23.575], [8.228, 0.758, 23.775], [0.148, 7.726, 21.484], [8.225, 7.757, 23.772], [4.444, 0.752, 25.158], [5.412, 0.751, 21.437], [9.694, 4.254, 25.17], [2.974, 7.749, 23.765], [4.368, 6.049, 21.603], [1.546, 4.309, 19.909], [0.453, 0.765, 23.577], [1.528, 7.646, 20.072], [9.583, 5.966, 21.614], [4.445, 4.25, 25.164], [8.143, 2.52, 20.447], [2.81, 9.466, 20.258], [5.734, 2.504, 25.538], [8.38, 7.859, 15.966], [0.45, 4.252, 23.587], [9.694, 7.755, 25.159], [8.176, 5.946, 20.113], [0.271, 4.257, 21.496], [3.294, 2.498, 25.593], [1.611, 9.513, 21.907], [9.426, 4.089, 19.747], [0.486, 9.507, 25.521], [6.85, 2.575, 22.002], [1.862, 9.503, 24.054], [0.452, 7.751, 23.577], [2.978, 0.755, 23.768], [3.295, 9.5, 25.579], [7.546, 10.088, 14.82], [0.21, 0.769, 21.421], [5.46, 4.296, 21.479], [6.851, 4.18, 19.938], [8.544, 6.01, 25.592], [9.697, 0.756, 25.162], [5.705, 0.762, 23.579], [1.858, 2.502, 24.067], [9.376, 1.037, 19.832], [5.733, 9.503, 25.526], [9.501, 7.511, 19.489], [7.11, 6.005, 24.064], [2.906, 2.522, 20.138], [8.225, 4.255, 23.784], [2.618, 6.328, 18.089], [3.295, 6.005, 25.59], [5.501, 7.805, 21.399], [7.112, 9.507, 24.062], [1.63, 2.516, 21.834], [0.255, 1.409, 16.878], [7.122, 7.64, 17.617], [4.361, 2.542, 21.609], [4.443, 7.75, 25.154], [1.858, 5.999, 24.066], [8.547, 9.506, 25.59], [2.92, 6.02, 20.106], [0.484, 6.007, 25.538], [7.11, 2.506, 24.069], [6.798, 9.518, 21.85], [7.49, 9.696, 17.829], [6.883, 7.668, 19.804], [4.301, 9.504, 21.692], [6.892, 5.998, 21.838], [4.202, 4.307, 19.73], [9.649, 9.481, 21.507], [1.546, 0.74, 19.882], [8.546, 2.505, 25.598], [5.734, 6.004, 25.53], [0.486, 2.502, 25.541], [2.974, 4.251, 23.781], [9.65, 10.426, 15.727], [2.195, 5.059, 15.099], [1.637, 5.927, 21.921], [8.077, 9.701, 19.975], [6.991, 7.607, 13.675], [3.988, 0.698, 19.802], [7.271, 5.53, 13.577], [5.922, 8.515, 15.999], [0.438, 3.451, 17.982], [0.654, 2.028, 12.85], [7.419, 1.026, 13.06], [5.387, 6.652, 17.614], [2.051, 9.081, 18.105], [5.865, 4.61, 17.957], [1.159, 4.233, 13.185], [4.031, 10.293, 16.657], [9.588, 2.538, 21.86], [5.573, 2.642, 17.009], [2.242, 0.664, 17.495], [6.757, 1.034, 19.966], [4.091, 7.868, 19.807], [0.68, 5.079, 16.638], [0.716, 7.275, 17.931], [2.735, 7.299, 15.23], [3.837, 8.052, 17.048], [7.839, 5.791, 18.079], [0.937, 6.669, 13.618], [9.66, 1.27, 14.102], [9.272, 5.414, 12.72], [6.006, 0.435, 16.521]]}, "structure_after_r2SCAN": {"cell_angstrom": [10.5, 10.5, 31.0], "elements": "Si Si O O O O O Si O O Si O O O Si O O O Si O O Si Si O O O O Si O O O O Si O Si O Si O Si O O O O O Si O Si Si Si O O Si Si O O O O O O Si O O O O O Si O Si Si O Si O O O O Hf O Hf Hf Hf O O O O O O Hf Hf Hf O O O Hf Hf Hf O O O O O Hf O O O O Hf Hf O O Hf O Hf O O O Hf Hf O O O Hf Hf O O Hf O Hf Hf O Hf O Hf O O O O O O O O O O O O Sm Sm O Sm O O Sm O Sm Sm Sm O O Sm O O O O Sm O O O Sm O Sm O O O O Sm", "tags": "000111010100000011001001000110110001111011011111100000000101101100010110222122122112112112122112112122221111222212121212121111222122111111112222111111111111111111111111111111", "positions_angstrom": [[7.484, 8.54, 6.366], [7.099, 0.85, 6.355], [1.597, 6.34, 6.024], [5.693, 0.492, 12.316], [5.567, 4.869, 12.362], [8.597, 10.2, 11.75], [4.735, 9.194, 9.033], [1.517, 9.204, 11.47], [6.748, 2.186, 5.489], [9.777, 2.607, 11.539], [2.865, 2.581, 6.492], [6.34, 3.605, 7.599], [8.898, 7.745, 6.413], [1.711, 3.65, 6.055], [1.023, 4.974, 6.666], [5.766, 0.5, 7.255], [6.25, 4.968, 15.263], [6.5, 2.415, 14.432], [5.43, 6.338, 6.13], [4.28, 2.982, 5.851], [6.143, 2.632, 11.036], [6.027, 9.98, 8.505], [9.657, 0.68, 8.185], [9.851, 4.52, 9.74], [5.428, 6.012, 7.745], [2.886, 7.628, 7.981], [1.308, 4.886, 8.268], [5.481, 4.132, 10.967], [1.008, 6.008, 10.879], [9.919, 5.189, 6.474], [6.388, 0.426, 9.754], [0.899, 8.879, 15.396], [6.574, 5.019, 8.382], [10.076, 2.051, 8.98], [5.82, 3.424, 6.058], [1.597, 2.906, 10.358], [5.432, 1.12, 10.905], [3.94, 3.574, 14.847], [0.44, 5.704, 12.439], [6.456, 7.503, 5.7], [3.866, 1.409, 10.386], [0.084, 8.453, 11.215], [7.07, 8.876, 7.915], [2.063, 9.233, 13.0], [5.526, 3.488, 15.188], [6.468, 4.943, 9.958], [1.746, 8.167, 14.208], [7.39, 8.804, 14.575], [9.8, 9.863, 10.849], [3.097, 2.569, 8.091], [2.08, 8.963, 5.895], [1.762, 10.338, 6.725], [2.645, 7.499, 6.376], [8.332, 1.097, 7.375], [2.472, 10.2, 8.169], [7.482, 9.965, 5.555], [10.321, 6.966, 8.425], [2.62, 8.752, 10.415], [4.007, 6.961, 5.687], [0.411, 5.714, 9.385], [2.824, 3.243, 17.914], [2.395, 1.121, 5.971], [9.517, 9.999, 9.266], [4.013, 3.976, 10.238], [0.201, 0.15, 7.055], [9.241, 6.435, 7.303], [7.943, 5.784, 7.995], [10.415, 3.056, 10.139], [3.154, 8.936, 8.903], [0.811, 0.194, 11.206], [3.123, 2.718, 9.707], [5.884, 4.93, 5.402], [6.105, 4.749, 23.313], [6.108, 8.25, 23.307], [8.633, 1.256, 23.508], [0.556, 8.219, 21.23], [8.63, 8.254, 23.504], [4.849, 1.249, 24.891], [5.813, 1.229, 21.141], [10.098, 4.752, 24.903], [3.379, 8.246, 23.498], [4.756, 6.54, 21.348], [1.9, 4.792, 19.69], [0.858, 1.262, 23.309], [1.909, 8.12, 19.803], [9.96, 6.479, 21.376], [4.85, 4.747, 24.896], [8.529, 3.014, 20.224], [3.186, 9.953, 19.945], [6.139, 3.001, 25.27], [8.554, 7.999, 15.442], [0.854, 4.75, 23.32], [10.099, 8.253, 24.892], [8.549, 6.435, 19.882], [0.641, 4.766, 21.261], [3.699, 2.995, 25.325], [2.021, 10.009, 21.628], [9.764, 4.611, 19.568], [0.89, 10.004, 25.254], [7.225, 3.027, 21.743], [2.267, 10.0, 23.786], [0.856, 8.248, 23.309], [3.383, 1.253, 23.5], [3.7, 9.997, 25.312], [7.82, 10.386, 14.486], [0.627, 1.287, 21.165], [5.827, 4.778, 21.24], [7.225, 4.656, 19.725], [8.949, 6.508, 25.324], [10.102, 1.254, 24.894], [6.109, 1.26, 23.311], [2.263, 3.0, 23.799], [9.82, 1.621, 19.522], [6.138, 10.001, 25.258], [9.865, 7.996, 19.268], [7.515, 6.502, 23.796], [3.276, 3.004, 19.89], [8.63, 4.753, 23.516], [2.975, 6.695, 17.838], [3.7, 6.502, 25.322], [5.883, 8.294, 21.11], [7.517, 10.004, 23.795], [2.02, 3.015, 21.591], [0.656, 1.796, 16.529], [7.527, 7.969, 17.274], [4.75, 3.006, 21.342], [4.847, 8.247, 24.886], [2.262, 6.497, 23.798], [8.951, 10.003, 25.322], [3.283, 6.503, 19.865], [0.889, 6.504, 25.27], [7.515, 3.004, 23.801], [7.195, 10.006, 21.561], [8.187, 10.03, 17.363], [7.241, 8.13, 19.48], [4.703, 9.999, 21.381], [7.278, 6.504, 21.574], [4.556, 4.778, 19.516], [10.075, 10.01, 21.245], [1.951, 1.27, 19.628], [8.951, 3.002, 25.33], [6.138, 6.501, 25.263], [0.891, 2.999, 25.273], [3.379, 4.749, 23.514], [9.892, 10.6, 15.678], [2.46, 5.244, 14.91], [2.019, 6.432, 21.667], [8.527, 10.154, 19.652], [6.914, 7.993, 13.306], [4.394, 1.189, 19.484], [7.275, 5.871, 13.378], [6.258, 8.894, 15.772], [0.667, 3.79, 17.792], [1.044, 2.115, 12.769], [7.815, 1.485, 12.748], [5.783, 7.05, 17.394], [2.485, 9.601, 17.894], [6.125, 4.948, 17.729], [1.25, 4.403, 13.077], [4.393, 10.657, 16.152], [9.968, 3.022, 21.635], [5.675, 2.934, 16.759], [2.748, 1.206, 17.126], [7.155, 1.535, 19.639], [4.464, 8.328, 19.531], [0.901, 5.491, 16.448], [1.015, 7.656, 17.598], [3.04, 7.499, 14.926], [4.168, 8.426, 16.742], [8.268, 6.191, 17.802], [1.095, 6.865, 13.455], [9.944, 1.432, 13.952], [9.37, 5.612, 12.622], [6.408, 0.802, 16.193]]}, "notes_on_the_results": {"known_limit": "Where our DFT code holds a lanthanide's 4f shell in the core, it uses pslibrary's PAW files with an added f projector. That projector was set by agreement with VASP, so a repeat in VASP isn't wholly independent. "}, "run_times": ["melt and quench of 2 cells with the learned potential PET-MAD, 64 runs (174 atoms): 2,109 to 6,602 s each on 4 vCPUs (AMD EPYC, Intel Xeon).", "r²SCAN relaxation in our DFT code, 126 runs (174 atoms): 210 to 1,578 s each on 16 vCPUs (AMD EPYC, Intel Xeon).", "HSE06 single point in our DFT code, 4 runs (174 atoms): 785 to 1,140 s each on 16 vCPUs (AMD EPYC, Intel Xeon)."]}